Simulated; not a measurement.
{"formula": "BiCuO2", "space_group": "R-3m", "property": "refractive index and optical absorption", "method": {"name": "r²SCAN with spin–orbit coupling, by independent particles, with the shift that would give HSE06's gap without the coupling, and without excitons, local fields or phonons", "program": "dft", "known_error": "In our tests it missed 15 measured gaps of compounds of Tl, Pb or Bi by 0.4 eV on average, mostly too low, and eight refractive indices were 4% too high."}, "notes": ["Each transition is smeared by 0.1 eV, which limits how well an onset is placed.", "The remaining notes are on the crystal's structure and ground state.", "r²SCAN binds monovalent Cu in oxides too weakly against divalent Cu and the metal, by about 0.1 eV for each Cu atom in our test against measurement. So it makes Cu₂O unstable against CuO and Cu, though the real one is stable.", "r²SCAN puts Cu's and Ag's filled d levels too high, so such a compound's gap is typically 0.8 to 1.5 eV too narrow, and can close.", "With spin–orbit coupling a gap in r²SCAN is usually too narrow, so it needn't be nearer the real one than the gap without."], "caution": "Some of these results are doubtful; see the notes after them.", "structure": {"cell": {"a": 3.719, "c": 17.231}, "sites": [["Bi", "3a", 0, 0, 0], ["Cu", "3b", 0, 0, 0.5], ["O", "6c", 0, 0, 0.3955]], "relaxed_in": "r²SCAN", "starting_structure": "a calculated one from the Alexandria database"}, "values": {"refractive_index_at_long_wavelengths": 2.4, "electronic_permittivity": 5.74, "refractive_index_at_589_nm": 2.57, "refractive_index_at_589_nm_by_polarisation": {"across c": 2.64, "along c": 2.43}, "birefringence_at_long_wavelengths": 0.157, "birefringence_at_589_nm": 0.211, "abbe_number": null, "onset_of_direct_absorption_at_1_per_μm_eV": 2.63, "onset_above_band_gap_eV": 1.33, "onset_of_direct_absorption_at_10_per_μm_eV": 3.3, "direct_absorption_at_589_nm_per_μm": 0, "efficiency_of_an_ideal_solar_cell_0.5_μm_thick_by_direct_absorption_percent": 4.1}, "ground_state": {"method": "r²SCAN", "program": "dft", "energy_above_hull_meV_per_atom": 141, "magnetic_order": "none"}, "notes_on_the_results": {"notes": ["Every transition is moved up by 1.40 eV, which without the coupling would make the least direct gap 2.94 eV, as in HSE06. The coupling narrows r²SCAN's least direct gap by 0.38 eV, to 1.16 eV, which the shift makes 2.56 eV. It narrows r²SCAN's band gap by 0.37 eV, and the same change turns the 1.66 eV in HSE06 into 1.30 eV.", "Some polarisation reaches 1 per μm at 2.59 eV, and at 2.98 eV all of them do, a spread of 0.38 eV. By axis, it is first reached at 2.59 eV across c and 2.98 eV along c.", "Up to 10 eV, the mean ε₂, smoothed by 0.1 eV, has peaks of 6.5 at 4.1 eV, 7.8 at 5.6 eV and 7.6 at 6.6 eV.", "The mean index rises by 0.1974 from 656 to 486 nm, for an Abbe number of 8.0, which doesn't count, since the crystal absorbs at or near those wavelengths.", "Sunlight (AM1.5G) offers 35.9 mA/cm² above the band gap of 1.30 eV, of which a film 500 nm thick on a mirror, with no reflection at its front, absorbs 4.7 by direct transitions. With only the radiative loss of a perfect absorber with that gap, a film's efficiency would be 4.1%. With so indirect a gap a real film also absorbs with a phonon's help, as silicon does, and could be far more efficient. That is as uncertain as the absorption near the edge.", "Without the coupling, by the same functional and shift, absorption would reach 1 per μm at 3.02 eV, which is 1.36 eV above its band gap of 1.66 eV; the spread between polarisations would be 0.48 eV; the index at 589 nm would be 2.44; a film's efficiency would be 2.0%.", "The shift exceeds the unshifted direct gap with the coupling, so the strength of the absorption near the edge is uncertain.", "The remaining notes are on the crystal's structure and ground state.", "Another structure of this formula, one from the Materials Project in space group P2_1/m, lies 92 meV per atom below the crystal."]}, "run_times": {"this_property": ["HSE06 single point with band energies (4 atoms, 196 k-points, bands at 2 k-points): 9 s on 16 vCPUs (Intel Xeon).", "r²SCAN+SOC single point with band energies (4 atoms, 196 k-points, with a search for the band edges over many further k-points): 12 s on 4 vCPUs (Intel Xeon).", "r²SCAN+SOC single point with independent-particle optics (4 atoms, 432 k-points, 54,000-point k-mesh for the optics, 76 bands): 13 min on 16 vCPUs (Intel Xeon).", "r²SCAN single point with independent-particle optics (4 atoms, 432 k-points, 54,000-point k-mesh for the optics, 38 bands): 74 s on 16 vCPUs (Intel Xeon).", "r²SCAN single point with independent-particle optics (4 atoms, 500 k-points, 38 bands, k·p interpolation between the k-points): 26 s on 4 vCPUs (Intel Xeon).", "Together these used 3.8 vCPU-hours."]}}